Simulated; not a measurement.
{"formula": "Nb2Mn4Ga3C3", "space_group": "C2/c", "property": "magnetic ground state among collinear orders", "method": {"name": "r²SCAN", "program": "dft", "known_error": "On metals of V to Ni other than oxides and halides in our tests, it told rightly whether a magnet has a net moment or is an antiferromagnet in 82 of 96, made strong magnets' net moments 14% too large on average, and gave moments to 13 of 22 that have no magnetic order. Its competing phases and elements may have used any of our builds. Put on one zero, their energies agreed within 0.13 meV per atom in nine of ten, but about one magnetic run in fifty ended in another state."}, "notes": ["The moments are spins alone, and a site's is that within a sphere whose radius is about 0.4 of its atom's shortest bond.", "A label such as Mn1 counts that element's sites, in the structure's order.", "Moments that are too large can reverse the polarisation's sign, as they do in iron.", "In our tests r²SCAN made most magnetic metals' net moments too large, a few by over half. A weak moment can be several times too large, and even a large one may not be real."], "caution": "Some of these results are doubtful; see the notes after them.", "structure": {"cell": {"a": 9.024, "b": 5.209, "c": 13.006, "beta": 103.36}, "sites": [["Nb", "8f", 0.0495, 0.0832, 0.8998], ["Mn", "8f", 0.1114, 0.4168, 0.0843], ["Mn", "8f", 0.2215, 0.4164, 0.4159], ["Ga", "4e", 0, 0.5128, 0.25], ["Ga", "8f", 0.2021, 0.1184, 0.2504], ["C", "4c", 0.25, 0.25, 0], ["C", "8f", 0.0835, 0.2502, 0.5001]], "relaxed_in": "r²SCAN", "starting_structure": "a calculated one from the Open Quantum Materials Database"}, "values": {"magnetic_order": "ferromagnetic", "kind_of_order_is_decided_in_this_method": true, "net_moment_μB_per_formula_unit": 10.92, "magnetisation_T": 0.86, "site_moments_μB": {"Mn1": 2.68, "Mn2": 2.67, "Ga1": -0.08, "Ga2": -0.08, "C1": -0.13, "C2": -0.14}, "spin_polarisation_at_fermi_level_percent": -13, "list_of_orders": [{"order": "parallel spins", "energy_meV_per_magnetic_atom": 0}, {"order": "spins opposed in none of the Mn2–Mn2 pairs at 2.75 Å, none of the Mn1–Mn2 pairs at 2.75 Å, none of the Mn1–Mn1 pairs at 2.75 Å and all of the Mn1–Mn2 pairs at 4.20 Å", "energy_meV_per_magnetic_atom": 21}, {"order": "spins opposed in none of the Mn2–Mn2 pairs at 2.75 Å, all of the Mn1–Mn2 pairs at 2.75 Å, none of the Mn1–Mn1 pairs at 2.75 Å and all of the Mn1–Mn2 pairs at 4.20 Å", "energy_meV_per_magnetic_atom": 27}, {"order": "spins opposed in all of the Mn2–Mn2 pairs at 2.75 Å, none of the Mn1–Mn2 pairs at 2.75 Å, all of the Mn1–Mn1 pairs at 2.75 Å and all of the Mn1–Mn2 pairs at 4.20 Å", "energy_meV_per_magnetic_atom": 29}]}, "ground_state": {"method": "r²SCAN", "program": "dft", "energy_above_hull_meV_per_atom": 52}, "notes_on_the_results": {"notes": ["By their coarse meshes of k-points, the list's energies can be several meV off.", "The polarisation is averaged over about 0.1 eV, and is negative since it favours the minority spin.", "This is the lowest state found from 24 collinear starts. The list's distances and energies, per Mn, are from rougher runs with fewer k-points, on the structure relaxed from parallel spins. With the two compared states relaxed and with the full k-points, the best other state lies 17.7 meV per Mn higher. The list leaves out further states, from +39 up."]}}